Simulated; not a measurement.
{"formula": "KAm2F8", "space_group": "C2/m", "property": "relaxed structure and formation energy", "method": {"name": "r²SCAN", "program": "dft", "known_error": "On compounds of Pa to Cm in our tests, with or without rVV10, it missed over 50 measured formation enthalpies by 0.07 to 0.08 eV per atom and 147 volumes by 2.2% on average."}, "notes": ["DFT took every step of the relaxation. No distortion of lower symmetry was looked for, except any that an order of spins or orbitals brings, so the crystal may be unstable against one.", "The values with spin–orbit coupling rest on a further run, with no atom moved and the spins started along c. All the others leave it out. With Pa to Cm we haven't tested the coupling's effect on the formation energy against measurement, and it can differ much between functionals and between programs.", "The hull is built from a list of measured and predicted phases of these elements, in the same method. Most of those were relaxed by a learned potential and then loosely by DFT, which in a few left the potential's cell as it was.", "In our tests the cohesive energies of Th to Cm missed by up to 1 eV per atom.", "The density takes Am's mass number as 243.", "The states at the Fermi level are averaged over about 0.1 eV.", "A label such as F1 counts that element's sites, in the structure's order.", "The formation energy is relative to bcc K, distorted double hcp Am (antiferromagnetic in r²SCAN, unlike the real metal) and F₂ molecules.", "Our list of phases has no other structure of this formula, so none was compared.", "Nearly all the compounds of Am from which the hull is built are copies of like elements' compounds, so a missing competing phase is likelier than usual.", "A partly filled 5f shell has several states in r²SCAN, and a calculation can end in one that is up to 0.1 eV per atom above the lowest, with another gap and another ranking of the magnetic orders. In our tests against measurement, r²SCAN bound trivalent americium too weakly, by about 0.8 eV for each Am atom, and tetravalent by 0.4. So it can make americium divalent where it really isn't.", "The moments on americium are the spins alone, without the orbital moment, which opposes the spin and is usually as large or larger. The real moments on americium, and their order, may be quite different, or they may vanish.", "Americium has no stable isotope, so this crystal is radioactive.", "r²SCAN can give a metal moments that are too large, or that the real one lacks, and can choose the wrong order."], "caution": "Some of these results are doubtful; see the notes after them.", "structure": {"cell": {"a": 7.021, "b": 10.853, "c": 4.399, "beta": 98.51}, "sites": [["K", "2a", 0, 0, 0], ["Am", "4h", 0, 0.3254, 0.5], ["F", "4g", 0, 0.2651, 0], ["F", "4i", 0.3906, 0, 0.2338], ["F", "8j", 0.1918, 0.1456, 0.5794]], "relaxed_in": "r²SCAN", "before_relaxation": {"source": "a guess, made by putting other elements into another crystal's structure, with its cell estimated from like compounds, by learned potentials and a fit to DFT's volumes", "left_out_as_compressed": true, "compared_with": "the relaxed cell, which is over 3% larger"}}, "values": {"formation_energy_eV_per_atom": -3.692, "energy_above_hull_meV_per_atom": 0, "cohesive_energy_eV_per_atom": 4.82, "band_gap_eV": 0.0, "states_at_fermi_level_per_eV_per_atom": 0.78, "unenhanced_sommerfeld_coefficient_mJ_per_K2_per_mol_of_atoms": 1.85, "density_g_per_cm3": 6.78, "volume_Å3_per_atom": 15.07, "magnetic_order": "ferromagnetic", "kind_of_order_is_decided_in_this_method": false, "net_moment_μB_per_formula_unit": 11.0, "formation_energy_with_spin_orbit_eV_per_atom": -3.75, "band_gap_with_spin_orbit_eV": 0.0, "states_at_fermi_level_with_spin_orbit_per_eV_per_atom": 0.79, "dimensions_of_bonding": 3, "is_polar": false, "nearest_neighbours_Å": {"Am–F": 2.26, "K–F": 2.78}, "neighbours": {"K": "12 F at 2.78 to 3.13 Å [KF₁₂ cuboctahedron]", "Am": "8 F at 2.26 to 2.37 Å", "F1": "2 Am at 2.29 Å (147° apart) and 1 K at 2.88 Å", "F2": "2 Am at 2.30 Å (111° apart) and 1 K at 2.78 Å", "F3": "2 Am at 2.26 and 2.37 Å (113° apart) and 2 K at 2.91 and 3.13 Å"}, "shortest_distances_of_other_pairs_Å": {"Am–Am": 3.79}, "lowest_mixture_of_other_formulas": [{"formula": "AmF3", "space_group": "P6_3cm", "share_of_atoms": 0.364, "formation_energy_eV_per_atom": -4.032, "structure_is_by_analogy": true}, {"formula": "KAm2F9", "space_group": "Pnma", "share_of_atoms": 0.364, "formation_energy_eV_per_atom": -3.492, "structure_is_by_analogy": true}, {"formula": "K2AmF6", "space_group": "Immm", "share_of_atoms": 0.273, "formation_energy_eV_per_atom": -3.422, "structure_is_by_analogy": true}], "energy_above_that_mixture_meV_per_atom": -22}, "notes_on_the_results": {"notes": ["Through its 8 F, Am shares edges with 3 Am, and corners with 2 Am. That count leaves out K.", "The relaxed crystal is itself among the listed phases, one built by analogy with a form of KPu₂F₈.", "The magnetic order is undecided, since the lowest states are too close to rank with confidence.", "Its Fermi level lies about 0.1 eV below a gap of about 0.6 eV, with 1 hole between them for every 11 atoms. r²SCAN puts the filled 5f levels of americium too high and the empty ones too low, which can close a gap, and then makes its magnetic order unreliable. Such salts are usually insulators, so the real crystal may well have a gap."]}, "run_times": {"relaxation_and_ground_state": ["r²SCAN single point (11 atoms, 72 k-points, spin-polarised): 22 s on 4 vCPUs (AMD EPYC).", "r²SCAN single point, 23 runs (spin-polarised): from 12 s (11 atoms, 192 k-points, light settings) to 10 min (22 atoms, 96 k-points, light settings) on 16 vCPUs, summing to 36 min.", "r²SCAN single point (22 atoms, 320 k-points, spin-polarised): 4.3 min on 32 vCPUs (Intel Xeon).", "r²SCAN relaxation (11 atoms, 288 k-points, spin-polarised, 10 steps): 4.0 min on 16 vCPUs (Intel Xeon).", "r²SCAN single point with band energies, 2 runs (11 atoms, 640 k-points, spin-polarised): 73 s (bands at 48 k-points) and 81 s (bands at 394 k-points) on 16 vCPUs.", "r²SCAN single point with density of states (11 atoms, 128 k-points, 1,024-point k-mesh for the density of states, spin-polarised): 51 s on 16 vCPUs (Intel Xeon).", "r²SCAN+SOC single point with density of states (11 atoms, 128 k-points, 1,024-point k-mesh for the density of states): 5.4 min on 16 vCPUs (Intel Xeon).", "Together these used 15 vCPU-hours."]}}